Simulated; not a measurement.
{"formula": "Zn2(OH)3Cl", "space_group": "Pnma", "property": "electric field gradients and quadrupole couplings", "method": {"name": "r²SCAN", "program": "dft", "known_error": "In our tests on 74 crystals, 83 quadrupole couplings of various elements lay typically 10% from the measured ones, and within 25% four times in five, though small ones can be far off."}, "notes": ["The gradients are for atoms at rest. Vzz is the tensor's principal value of largest size. A coupling is the size of eQVzz/h, for the isotope's tabulated quadrupole moment Q (Stone, IAEA, INDC(NDS)-0833, 2021). A site's number counts its element's sites in the structure's order.", "Our tests had no ²H. Where water or a CH₃, NH₃ or NH₄ group turns, a measured coupling is an average, and can be far smaller.", "The remaining notes are on the crystal's structure and ground state.", "The gap in r²SCAN is typically 20 to 30% too narrow, by our tests."], "values": {"sites": {"Zn1": {"Vzz_1e21_V_per_m2": 10.6, "asymmetry": 0.12, "isotope": "67Zn", "quadrupole_coupling_size_MHz": 31.1, "highest_NQR_line_MHz": 9.31}, "Zn2": {"Vzz_1e21_V_per_m2": 5.71, "asymmetry": 0.34, "isotope": "67Zn", "quadrupole_coupling_size_MHz": 16.8, "highest_NQR_line_MHz": 4.94}, "O1": {"Vzz_1e21_V_per_m2": 10.2, "asymmetry": 0.29, "isotope": "17O", "quadrupole_coupling_size_MHz": 6.33, "highest_NQR_line_MHz": 1.87}, "O2": {"Vzz_1e21_V_per_m2": 10.1, "asymmetry": 0.2, "isotope": "17O", "quadrupole_coupling_size_MHz": 6.24, "highest_NQR_line_MHz": 1.86}, "H1": {"Vzz_1e21_V_per_m2": 4.2, "asymmetry": 0.02, "isotope": "2H", "quadrupole_coupling_size_MHz": 0.29, "highest_NQR_line_MHz": 0.219}, "H2": {"Vzz_1e21_V_per_m2": 4.16, "asymmetry": 0.01, "isotope": "2H", "quadrupole_coupling_size_MHz": 0.288, "highest_NQR_line_MHz": 0.217}, "Cl": {"Vzz_1e21_V_per_m2": 2.23, "asymmetry": 0.43, "Vzz_axis": "at 45° to the line to its nearest atom, an H", "isotope": "35Cl", "quadrupole_coupling_size_MHz": 4.41, "highest_NQR_line_MHz": 2.27}}}, "structure": {"cell": {"a": 6.221, "b": 6.891, "c": 9.203}, "sites": [["Zn", "4a", 0, 0, 0], ["Zn", "4c", 0.2034, 0.25, 0.2442], ["O", "4c", 0.1786, 0.25, 0.0175], ["O", "8d", 0.0516, 0.5565, 0.7844], ["H", "4c", 0.3183, 0.25, 0.9715], ["H", "8d", 0.0658, 0.0546, 0.7211], ["Cl", "4c", 0.1846, 0.25, 0.5398]], "relaxed_in": "r²SCAN", "starting_structure": "a guess, made by putting other elements into another crystal's structure, and relaxing or resizing it with learned potentials"}, "ground_state": {"method": "r²SCAN", "program": "dft", "energy_above_hull_meV_per_atom": 0, "magnetic_order": "none"}, "notes_on_the_results": {"notes": ["By Löwdin's projections, Cl's p orbital along the axis of Vzz holds 1.86 electrons, and the two across it 1.91 each on average. These counts move charge from anions to cations, so they compare only between sites with like neighbours, and to about 0.03 electron. In our tests an imbalance of under 0.2 electron followed the gradient poorly."]}, "run_times": {"this_property": ["r²SCAN single point with electric field gradients (36 atoms, 96 k-points): 19 s on 16 vCPUs (Intel Xeon).", "r²SCAN single point (36 atoms, 96 k-points): 29 s on 16 vCPUs (Intel Xeon).", "Together these used 13 vCPU-minutes."]}}